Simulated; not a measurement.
{"formula": "CsAcZnSe3", "space_group": "Cmcm", "property": "electric field gradients and quadrupole couplings", "method": {"name": "r²SCAN+rVV10", "program": "dft", "known_error": "In our tests on 74 crystals, 83 quadrupole couplings of various elements lay typically 10% from the measured ones, and within 25% four times in five, though small ones can be far off."}, "notes": ["The gradients are for atoms at rest. Vzz is the tensor's principal value of largest size. A coupling is the size of eQVzz/h, for the isotope's tabulated quadrupole moment Q (Stone, IAEA, INDC(NDS)-0833, 2021). A site's number counts its element's sites in the structure's order.", "We haven't compared a gradient at Ac with measurement, so the known error doesn't cover it.", "The values leave out spin–orbit coupling.", "The remaining notes are on the crystal's structure and ground state.", "The gap in r²SCAN+rVV10 is typically 20 to 30% too narrow, by our tests.", "With spin–orbit coupling a gap in r²SCAN+rVV10 is usually too narrow, so it needn't be nearer the real one than the gap without."], "structure": {"cell": {"a": 4.421, "b": 15.554, "c": 11.828}, "sites": [["Cs", "4c", 0, 0.2611, 0.25], ["Zn", "4c", 0, 0.5443, 0.25], ["Ac", "4a", 0, 0, 0], ["Se", "4c", 0, 0.948, 0.25], ["Se", "8f", 0, 0.3735, 0.5753]], "relaxed_in": "r²SCAN+rVV10", "starting_structure": "a guess, made by putting other elements into another crystal's structure, and relaxing or resizing it with learned potentials"}, "values": {"sites": {"Cs": {"Vzz_1e21_V_per_m2": -2.12, "asymmetry": 0.45, "isotope": "133Cs", "quadrupole_coupling_size_MHz": 0.176, "highest_NQR_line_MHz": 0.037}, "Zn": {"Vzz_1e21_V_per_m2": -5.47, "asymmetry": 0.13, "Vzz_axis": "along c", "isotope": "67Zn", "quadrupole_coupling_size_MHz": 16.1, "highest_NQR_line_MHz": 4.82}, "Ac": {"Vzz_1e21_V_per_m2": 14.5, "asymmetry": 0.23}, "Se1": {"Vzz_1e21_V_per_m2": 16.2, "asymmetry": 0.64}, "Se2": {"Vzz_1e21_V_per_m2": 19.0, "asymmetry": 0.15}}}, "ground_state": {"method": "r²SCAN+rVV10", "program": "dft", "energy_above_hull_meV_per_atom": 22, "magnetic_order": "none"}, "run_times": {"this_property": ["r²SCAN+rVV10 single point with electric field gradients (12 atoms, 120 k-points): 79 s on 4 vCPUs (Intel Xeon)."]}}